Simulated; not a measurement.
{"formula": "YTaO4", "space_group": "P2_1/c", "property": "lattice thermal conductivity", "of": {"temperature_K": 300}, "method": {"name": "the phonons' Boltzmann equation by relaxation times, with three-phonon and isotope scattering, and wave-like tunnelling between branches, on forces from r²SCAN", "program": "The DFT code and phono3py 4.13, with our own scripts for the force constants", "known_error": "In our tests near 300 K, some in PBEsol, crystals that were too anharmonic for this method or had imaginary modes came out at 0.3 to 4 times the measured value."}, "notes": ["The crystal is taken as perfectly ordered, and any mixing of its elements on one kind of site, as in a solid solution, would usually lower the conductivity, and greatly if their masses differ widely.", "Wavevectors q are in the reciprocal axes of the conventional cell.", "The values leave out spin–orbit coupling.", "The remaining notes are on the crystal's structure and ground state.", "In a wide-gap oxide of Ti, V, Nb, Ta, Mo or W, the gap in r²SCAN is typically 0 to 15% below the measured edge of absorption, by our tests."], "caution": "Some of these results are doubtful; see the notes after them.", "values": {"conductivity_W_per_m_K": null}, "structure": {"cell": {"a": 7.515, "b": 5.311, "c": 7.542, "beta": 98.26}, "sites": [["Y", "4e", 0.146, 0.2218, 0.3897], ["Ta", "4e", 0.336, 0.7295, 0.1856], ["O", "4e", 0.1112, 0.5127, 0.1705], ["O", "4e", 0.1743, 0.0014, 0.1195], ["O", "4e", 0.3317, 0.6278, 0.9365], ["O", "4e", 0.4336, 0.0976, 0.8097]], "relaxed_in": "r²SCAN", "starting_structure": "a calculated one from the Alexandria database"}, "ground_state": {"method": "r²SCAN", "program": "dft", "energy_above_hull_meV_per_atom": 21, "magnetic_order": "none"}, "notes_on_the_results": {"notes": ["The conductivity isn't settled, since the fitted force constants give imaginary phonons, among them one of 7i cm⁻¹ at q = (1/4, 0, 0) (in the Brillouin zone of P2_1/c), moving the atoms mostly along b, with 55% of its kinetic energy on Ta, 27% on Y and 18% on O, which may be the fit's error or a real instability.", "With the imaginary modes simply left out, phono3py gives 4.2 W/(m K) at 300 K, as a mean over directions, with principal values from 2.8 to 5.2. That is by relaxation times and tunnelling, and without four-phonon scattering. It may be far off, and counts as no value. In our test in DFT, five real crystals with modes of up to 110i cm⁻¹ came out at 0.3 to 1.9 times their measured conductivities.", "A separate calculation of its harmonic spectrum, by frozen waves, found no imaginary mode at its own wavevectors.", "The remaining notes are on the crystal's structure and ground state.", "The crystal lies 21 meV per atom above another structure of this formula, a measured one (COD 1535553) in space group P2/c."]}, "run_times": {"this_property": ["Drawing of randomly displaced supercells: 3 s on 4 vCPUs (AMD EPYC).", "r²SCAN single point, 74 runs: from 7 s (72 atoms, 6 k-points) to 35 s (120 atoms, 2×2×2 k-mesh) on 16 vCPUs, summing to 19 min.", "r²SCAN DFPT permittivity and Born charges with their ground state (24 atoms, 32 k-points, further k-points of its own for the field's response): 26 s on 16 vCPUs (AMD EPYC).", "phono3py, harmonic phonons, after a fit of force constants to given forces (24 atoms, 225 q-points): 2.3 min on 16 vCPUs (Intel Xeon).", "phono3py, phonon Boltzmann transport by relaxation times with three-phonon scattering, after a fit of force constants to given forces (24 atoms, 225 q-points): 4.0 min on 16 vCPUs (Intel Xeon).", "Together these used 7.0 vCPU-hours."]}}